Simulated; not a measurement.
{"title": "The residual resistivity of CoSi (B20) with Ge on sites of Si, 6.2 for each 100 of all its sites, which is 12% of its Si sites: a null result", "composition, at.%": {"Co": 50.0, "Si": 43.8, "Ge": 6.2}, "the perfect crystal": "CoSi (B20), P2_13 (198)", "series": ["The residual resistivity of CoSi (B20) with Ge on sites of Si", "The residual resistivity of CoSi (B20) with defects, about 6 for each 100 of all the crystal's sites", "The residual resistivity of silicides with Ge on sites of Si, about 6 for each 100 of all the crystal's sites"], "method": "The Kubo–Greenwood formula, summed by our own script on the levels and velocities of plane-wave PAW DFT in VASP 6.6.1, in r²SCAN, PBEsol and LDA, all on structures that PBEsol relaxed at 400 eV on 2×2×2 k-points. Each method has one self-consistent run on each cell, on 8 other inequivalent k-points, at 400 eV, with a Gaussian smearing of 0.1 eV and the PBE PAW datasets Si, Co and Ge. These cells have no spin, since PBEsol, begun with parallel moments, had kept none over 0.15 μB by the end of its relaxation, though its iterations can lose weak ones. A periodic cell conducts perfectly by itself, so each one's conductivity, as a mean over directions, was summed with an added scattering rate η of 0.1 to 0.5 eV (a Lorentzian's half width), and fitted to 1/(ρ + aη) + cη. The result is the cells' mean ρ, and the extrapolation is our own. The atoms are at rest, so it leaves out phonons, as well as grain boundaries, surfaces, spin–orbit coupling and localisation beyond the cell.", "structures found by": "Three supercells of different shapes each had 96 Co and 96 Si sites. In each, 12 random Si atoms were replaced by Ge. Each cell was shaken and relaxed on the learned potential PET-MAD, and PBEsol then relaxed its atoms and its cell. The disorder is frozen in, and wasn't annealed. We didn't calculate whether the crystal would hold so much, or would hold it in this form, so a real film may instead have other defects, clusters or a second phase.", "our tests": "We compared about 680 of our results with about 3 defects for each 100 sites, in PBEsol, with the dilute limit by another method and program, which they needn't match exactly. In hosts with ample carriers, about 530 defects with no spin gave a median of 0.99 times that limit, with four fifths between 0.78 and 1.22 times, and all between 0.3 and 2.5. Another 70 weak scatterers, whose limit is under 5 µΩ·cm, gave 0.8 to 2.3 times, and 34 that were run with spin 0.2 to 1.9. In semimetals and other hosts with few carriers, 46 gave 0.1 to 3.3 times. That leaves out the cases that we call unresolved and ten whose guests lay in another place, and no larger amount was compared. The functionals share these errors, so their spread is no bound on them.", "lab check": "This method narrowly passed its lab check on crystals. r²SCAN (or PBEsol, for three with moments) was off by a factor of 1.32 on average, where our limit for passing is 1.35, against the measured residual resistivities of 21 crystals with 2 to 26% of vacancies or solutes. It gave 0.6 to 1.3 times the measured value, but 3.5 times for one nitride whose perfect crystal is unstable. It put in the right order all ten pairs that differ only in amount, and whose measured values differ by over 20%. None had interstitials or exchanged atoms, and none was of NiAl, TiN, Ru, Mo, Rh or Ir.", "results": {"r²SCAN": {"the residual resistivity, in µΩ·cm": null, "what the fit gave, which isn't to be taken as the resistivity, µΩ·cm": 350, "the same for the perfect crystal, which should give zero, µΩ·cm": 372.5, "states at the Fermi level, per eV and atom": 0.16, "the perfect crystal's states there": 0.15}, "PBEsol": {"the residual resistivity, in µΩ·cm": null, "what the fit gave, which isn't to be taken as the resistivity, µΩ·cm": 305, "the same for the perfect crystal, which should give zero, µΩ·cm": 312.2, "states at the Fermi level, per eV and atom": 0.18, "the perfect crystal's states there": 0.16}, "LDA": {"the residual resistivity, in µΩ·cm": null, "what the fit gave, which isn't to be taken as the resistivity, µΩ·cm": 287, "the same for the perfect crystal, which should give zero, µΩ·cm": 290.7, "states at the Fermi level, per eV and atom": 0.18, "the perfect crystal's states there": 0.17}}, "the relaxed cells, in PBEsol": {"density, g/cm³": 7.18, "the perfect crystal's density, g/cm³": 6.85, "swelling over the perfect crystal with as many sites, % by volume (unsure by 0.5 points or more)": 1.5, "the largest principal strain of any cell against the perfect crystal, at equal volumes, % (unsure by up to 2 points)": 0.1, "rms move of the atoms from their sites, Å": 0.03, "shortest and typical distance from an atom of the first element to the nearest of the second, Å": {"Ge–Ge": [2.75, 3.3], "Ge–Si": [2.71, 2.73], "Ge–Co": [2.31, 2.34], "Si–Si": [2.68, 2.71], "Si–Co": [2.26, 2.3], "Co–Co": [2.65, 2.68]}}, "the first cell": {"vectors, Å": [[0.007, -8.817, -8.816], [0.002, -8.818, 8.817], [-13.229, 0.007, 0.003]], "atoms, Å": [["Si", -5.1, -9.52, 3.72], ["Si", -5.92, -12.53, 1.52], ["Si", -8.12, -11.71, 2.9], ["Si", -7.31, -10.33, 0.7], ["Si", -5.1, -5.09, -0.69], ["Si", -8.15, -7.3, -1.49], ["Si", -7.31, -5.9, -3.73], ["Si", -5.92, -8.13, 1.52], ["Si", -8.13, -7.31, 2.89], ["Si", -7.31, -5.93, 0.7], ["Si", -5.12, -13.9, -0.68], ["Si", -5.9, -8.14, 5.91], ["Si", -7.32, -5.92, 5.09], ["Si", -5.08, -9.51, 8.11], ["Si", -5.9, -3.72, -2.9], ["Si", -7.3, -10.32, 5.08], ["Si", -5.1, -9.49, -5.12], ["Si", -5.91, -3.73, 1.5], ["Si", -8.13, -11.71, -5.91], ["Si", -5.11, -9.53, -0.65], ["Si", -5.92, -12.51, -2.88], ["Si", -8.11, -11.7, -1.5], ["Si", -7.32, -10.33, -3.71], ["Si", -5.1, -13.9, 3.72], ["Si", -5.9, -8.11, -7.28], ["Si", -8.13, -7.29, -5.91], ["Si", -7.29, -14.73, 0.71], ["Si", -0.71, -9.49, 3.72], ["Si", -1.52, -12.52, 1.51], ["Si", -3.72, -11.7, 2.9], ["Si", -2.9, -10.33, 0.7], ["Si", -0.68, -5.1, -0.7], ["Si", -1.48, -8.12, -2.89], ["Si", -2.88, -5.89, -3.73], ["Si", -0.67, -5.1, 3.69], ["Si", -1.51, -8.12, 1.51], ["Si", -3.71, -7.34, 2.87], ["Si", -2.87, -5.91, 0.7], ["Si", -0.68, -13.93, -0.71], ["Si", -1.49, -8.15, 5.92], ["Si", -3.72, -7.33, 7.31], ["Si", -0.68, -9.51, 8.12], ["Si", -1.5, -3.71, -2.9], ["Si", -3.7, -2.89, -1.51], ["Si", -2.89, -10.33, 5.1], ["Si", -0.67, -9.51, -5.12], ["Si", -1.5, -3.71, 1.5], ["Si", -3.69, -2.9, 2.88], ["Si", -2.88, -1.52, 0.68], ["Si", -0.69, -9.5, -0.7], ["Si", -1.48, -12.53, -2.88], ["Si", -3.72, -11.71, -1.49], ["Si", -0.69, -5.12, -5.09], ["Si", -1.48, -8.14, -7.31], ["Si", -3.71, -7.3, -5.92], ["Si", -9.51, -9.5, 3.71], ["Si", -10.29, -12.56, 1.52], ["Si", -9.52, -5.12, -0.68], ["Si", -10.33, -8.11, -2.9], ["Si", -12.53, -7.29, -1.51], ["Si", -11.71, -5.92, -3.71], ["Si", -9.51, -5.1, 3.7], ["Si", -10.33, -8.1, 1.52], ["Si", -12.53, -7.29, 2.9], ["Si", -11.71, -5.91, 0.69], ["Si", -9.52, -13.92, -0.68], ["Si", -10.35, -8.12, 5.9], ["Si", -12.54, -7.31, 7.31], ["Si", -11.73, -5.93, 5.09], ["Si", -9.55, -0.68, -0.68], ["Si", -10.34, -3.71, -2.9], ["Si", -12.54, -2.89, -1.51], ["Si", -11.7, -10.32, 5.12], ["Si", -9.51, -9.5, -5.1], ["Si", -10.34, -3.71, 1.51], ["Si", -12.54, -2.89, 2.89], ["Si", -11.72, -1.51, 0.7], ["Si", -9.5, -9.51, -0.7], ["Si", -12.54, -11.72, -1.51], ["Si", -11.71, -10.31, -3.73], ["Si", -9.51, -5.1, -5.1], ["Si", -10.34, -8.12, -7.3], ["Si", -12.53, -7.3, -5.91], ["Si", -11.71, -14.74, 0.7], ["Co", -8.17, -12.59, 0.64], ["Co", -7.25, -9.46, 2.84], ["Co", -5.05, -10.38, 1.58], ["Co", -5.98, -11.66, 3.77], ["Co", -8.21, -8.16, -3.78], ["Co", -7.24, -5.08, -1.57], ["Co", -5.04, -5.92, -2.86], ["Co", -6.0, -7.24, -0.6], ["Co", -8.19, -8.18, 0.65], ["Co", -7.29, -5.05, 2.82], ["Co", -5.04, -5.99, 1.53], ["Co", -5.99, -7.28, 3.77], ["Co", -8.19, -8.19, 5.02], ["Co", -7.25, -13.83, -1.56], ["Co", -5.07, -14.81, -2.79], ["Co", -5.93, -16.07, -0.6], ["Co", -8.18, -12.59, 5.02], ["Co", -7.21, -9.45, 7.22], ["Co", -5.04, -10.39, 5.97], ["Co", -5.92, -2.86, -0.64], ["Co", -8.2, -3.81, 0.66], ["Co", -7.25, -9.43, -5.93], ["Co", -5.0, -10.39, -7.24], ["Co", -5.98, -11.62, -5.05], ["Co", -8.14, -12.59, -3.79], ["Co", -7.27, -9.46, -1.54], ["Co", -5.07, -10.4, -2.81], ["Co", -5.98, -11.66, -0.62], ["Co", -8.19, -8.16, -8.14], ["Co", -7.25, -13.85, 2.85], ["Co", -5.07, -14.77, 1.59], ["Co", -5.98, -7.22, -5.08], ["Co", -3.78, -12.55, 0.65], ["Co", -2.85, -9.46, 2.85], ["Co", -0.68, -10.36, 1.57], ["Co", -1.58, -11.65, 3.79], ["Co", -3.75, -8.15, -3.81], ["Co", -2.82, -5.01, -1.57], ["Co", -0.63, -5.97, -2.84], ["Co", -1.52, -7.24, -0.62], ["Co", -3.77, -8.19, 0.67], ["Co", -2.81, -5.04, 2.81], ["Co", -0.63, -5.97, 1.56], ["Co", -1.55, -7.27, 3.75], ["Co", -3.77, -8.2, 5.04], ["Co", -2.83, -13.83, -1.55], ["Co", -0.61, -5.99, 5.98], ["Co", -1.54, -16.09, -0.66], ["Co", -3.76, -12.57, 5.05], ["Co", -2.83, -9.46, 7.25], ["Co", -0.63, -10.38, 5.97], ["Co", -1.55, -2.84, -0.64], ["Co", -3.76, -3.77, 0.64], ["Co", -2.82, -9.44, -6.01], ["Co", -0.63, -1.57, 1.55], ["Co", -1.53, -11.67, -5.07], ["Co", -3.78, -12.56, -3.76], ["Co", -2.83, -9.47, -1.53], ["Co", -0.59, -10.38, -2.83], ["Co", -1.55, -11.66, -0.63], ["Co", -3.77, -8.21, -8.17], ["Co", -2.83, -13.84, 2.87], ["Co", -0.61, -14.8, 1.58], ["Co", -1.56, -7.26, -5.05], ["Co", -12.6, -12.62, 0.62], ["Co", -11.65, -9.41, 2.88], ["Co", -9.43, -10.38, 1.58], ["Co", -10.35, -11.66, 3.78], ["Co", -12.58, -8.17, -3.77], ["Co", -11.66, -5.05, -1.56], ["Co", -9.46, -5.97, -2.84], ["Co", -10.39, -7.26, -0.63], ["Co", -12.6, -8.13, 0.64], ["Co", -11.66, -5.04, 2.84], ["Co", -9.46, -5.97, 1.56], ["Co", -10.38, -7.24, 3.77], ["Co", -12.59, -8.17, 5.05], ["Co", -11.67, -13.88, -1.55], ["Co", -9.47, -5.98, 5.96], ["Co", -10.41, -16.07, -0.62], ["Co", -12.59, -3.78, -3.73], ["Co", -11.67, -9.45, 7.26], ["Co", -9.47, -10.35, 5.97], ["Co", -10.41, -2.84, -0.63], ["Co", -12.58, -3.76, 0.64], ["Co", -11.66, -9.45, -5.97], ["Co", -9.49, -10.38, -7.24], ["Co", -10.39, -11.64, -5.08], ["Co", -12.6, -12.59, -3.78], ["Co", -11.65, -9.44, -1.59], ["Co", -9.44, -10.35, -2.85], ["Co", -10.37, -11.67, -0.62], ["Co", -12.58, -8.18, -8.17], ["Co", -11.64, -13.89, 2.85], ["Co", -9.45, -14.79, 1.57], ["Co", -10.38, -7.24, -5.04], ["Ge", -5.93, -8.11, -2.91], ["Ge", -5.12, -5.1, 3.71], ["Ge", -8.11, -16.12, -1.5], ["Ge", -8.12, -2.91, -1.52], ["Ge", -7.3, -1.5, 0.71], ["Ge", -3.7, -7.29, -1.5], ["Ge", -2.89, -5.92, 5.11], ["Ge", -2.89, -10.32, -3.71], ["Ge", -2.89, -14.73, 0.7], ["Ge", -12.54, -11.72, 2.92], ["Ge", -11.72, -10.31, 0.69], ["Ge", -10.32, -12.53, -2.9]]}, "notes_on_the_results": {"doubts": ["This method couldn't resolve the resistivity, so none is given. The perfect crystal should give zero, but on average over the functionals it gives over half as much as these cells, as the fit can take low transitions between a crystal's own bands for scattering."]}, "run_times": ["relaxations with the learned potential PET-MAD, and not DFT, 4 runs (192 atoms): 27 to 34 s each on 4 vCPUs (AMD EPYC).", "PBEsol test for moments, in VASP, 4 runs (192 atoms): 1,055 to 1,492 s each on 32 vCPUs (AMD EPYC).", "PBEsol relaxation, in VASP, 4 runs (192 atoms): 641 to 1,327 s each on 32 vCPUs (AMD EPYC).", "r²SCAN single point with optical matrix elements, in VASP, 6 runs (192 atoms): 1,447 to 3,093 s each on 32 vCPUs (AMD EPYC, Intel Xeon).", "PBEsol single point with optical matrix elements, in VASP, 6 runs (192 atoms): 929 to 1,956 s each on 32 vCPUs (AMD EPYC, Intel Xeon).", "LDA single point with optical matrix elements, in VASP, 6 runs (192 atoms): 865 to 2,019 s each on 32 vCPUs (AMD EPYC, Intel Xeon)."]}